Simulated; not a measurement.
{"formula": "SrCaSn", "space_group": "Pnma", "property": "point defect", "of": {"defect": "Sn vacancy"}, "method": {"name": "r²SCAN supercell at one k-point, searched from several starting structures in PBEsol, corrected for its size, and set against HSE06's band edges", "program": "VASP 6.6.1, with our DFT code for the band edges and the permittivity, and pydefect 0.10.1 for the correction", "known_error": "Seven anion vacancies' levels were 0.6 eV from measured ones on average; formation energies were 0.5 eV off for Schottky and Frenkel pairs, nearly all in halides, and a like calculation of neutral oxygen vacancies was 0.8 eV off."}, "notes": ["Charges from +4 to 0 were calculated, in a supercell of 48 atoms whose images lie 12.8 Å apart. There, at one mean-value k-point, away from Γ, VASP relaxed ten defect structures with PBEsol, and then, with r²SCAN, the best at each charge that the defect held. A relaxation stops, often at its first step in the second functional, once it is predicted to gain under 4 meV more in the first or 8 meV in the second, and that gain is counted. One that runs out of steps may have up to 50 meV left. The size correction (after Kumagai and Oba) uses a static permittivity of 22 to 23 by axis."], "caution": "Some of these results are doubtful; see the notes after them.", "values": {"host_band_gap_eV": 0.67, "stable_charges": [2, 1, 0], "further_charges_may_be_stable": true, "transition_levels": [{"charges": "+2/+1", "above_valence_band_eV": 0.39, "below_conduction_band_eV": 0.28}, {"charges": "+1/0", "above_valence_band_eV": null, "below_conduction_band_eV": null}], "formation_energy_with_fermi_level_at_valence_band_top_eV": {"+3": 0.35, "+2": 0.01, "+1": 0.4, "0": null}, "formation_energy_with_fermi_level_in_mid_gap_eV": 0.68, "growth_for_these_energies": {"favours_the_defect": "most", "chemical_potentials_from_elements_at_0_K_eV": {"Sn": -2.41}, "in_equilibrium_with": ["elemental Ca", "solid Sr₂Ca from our own calculations"]}, "opposite_growth": {"chemical_potentials_from_elements_at_0_K_eV": {"Sn": -0.67}, "in_equilibrium_with": ["solid CaSn from the Materials Project", "solid SrSn from the Materials Project"], "adds_to_formation_energy_eV": 1.74}, "unpaired_electrons": {"+2": 0, "+1": 1}, "capture_of_a_carrier": {"charge_before": 1, "captures": "hole", "zero_phonon_line_eV": 0.39, "relaxation_energy_eV": 0.19, "mean_phonon_energy_meV": 19, "huang_rhys_factor": 10.0, "classical_barrier_to_nonradiative_capture_eV": 0.05, "emission_peak_if_radiative_eV": null, "emission_width_at_300_K_eV": null}}, "structure": {"cell": {"a": 8.455, "b": 5.17, "c": 9.609}, "sites": [["Sr", "4c", 0.0211, 0.25, 0.1821], ["Ca", "4c", 0.1488, 0.25, 0.5714], ["Sn", "4c", 0.2652, 0.25, 0.8916]], "relaxed_in": "r²SCAN", "starting_structure": "a measured one from the Crystallography Open Database"}, "ground_state": {"method": "r²SCAN", "program": "our DFT code", "energy_above_hull_meV_per_atom": 0, "magnetic_order": "none"}, "notes_on_the_results": {"notes": ["Aligned by the mean electrostatic potential, HSE06's valence-band top lies 0.08 eV below r²SCAN's, and its conduction-band bottom 0.01 eV below r²SCAN's, whose gap is 0.59 eV with the supercell's settings. These values leave out spin–orbit coupling, which narrows the ground state's gap by 0.04 eV. Unless it is said below, a deep level stays put while those edges move, so its depth changes by that edge's shift.", "The level (+1/0) isn't given: a further electron may well be held like the one before it, but this method can't show how deeply. It isn't known whether the defect can turn negative.", "At a charge of +2, its 4 nearest Ca (at first 3.19 to 3.26 Å away) move by under 0.05 Å on average, and its 5 nearest Sr (at first 3.47 to 3.74 Å away) move about 0.15 Å outwards. At a charge of +1, with one unpaired electron and 51% of the atoms' spin on two Ca and two Sr, its 4 nearest Ca (at first 3.19 to 3.26 Å away) move about 0.1 Å inwards, and its 5 nearest Sr (at first 3.47 to 3.74 Å away) move about 0.15 Å outwards.", "At a charge of +1 the defect can capture a hole from the valence-band top, which frees 0.39 eV. The atoms then move, by 2.3 amu^½ Å in mass-weighted distance, and give 0.19 eV to phonons, so the emission peaks at 0.20 eV. Of that relaxation, 0.04 eV is the correction for the cell's size, mostly for the ions' polarisation beyond it. The motion and its forces are only those within the cell. By the forces that set off that motion, the phonons' mean energy is 19 meV, and so the Huang–Rhys factor is 10. That makes the band 0.14 eV wide at half its height in the cold, and 0.24 eV at 300 K. The two states' parabolas cross 0.05 eV up, which is the classical barrier to capture without light. Any error in HSE06's gap passes into these energies. Stiff modes rule the phonons' mean energy, so the Huang–Rhys factor is a lower bound. By these energies so much of what the capture frees goes to phonons that it would hardly give light, so its peak and width are only for information. In our tests in GaN, this method's emission peaks were 0.15 to 0.9 eV too low.", "These further numbers aren't settled. By r²SCAN's own states, at +3, +2, +1 and 0, (+1/0) lies 0.04 eV inside the conduction band. A carrier in a wide orbital is counted from its band edge there, and moves with it from r²SCAN to HSE06. The energy of so spread an electron depends on the cell. At its one k-point, the perfect crystal's lowest empty level lies 0.38 eV above the conduction-band bottom.", "These numbers aren't settled, and are only for information. With the Fermi level at the valence-band top, the formation energy came out at 1.06 eV or less at a charge of 0. A bound isn't a run's energy, but that of the next charge with a weakly bound carrier added.", "At a charge of +3, where it isn't stable, the last carriers may be the band's own, which only so small a cell holds near the defect.", "The remaining notes are on the crystal's structure and ground state.", "At its size, the gap in r²SCAN is typically 20 to 40% too narrow, by our tests, and can be under half the real one."]}, "run_times": {"this_property": ["Our DFT code, r²SCAN single point, 2 runs (12 atoms): 11 s (24 k-points) and 19 s (90 k-points) on 4 vCPUs (AMD EPYC).", "Our DFT code, HSE06 single point with band energies (12 atoms, 54 k-points, bands at 4 k-points): 2.5 min on 32 vCPUs (AMD EPYC).", "Our DFT code, r²SCAN single point with band energies (12 atoms, 54 k-points, bands at 4 k-points): 13 s on 4 vCPUs (AMD EPYC).", "Our DFT code, r²SCAN DFPT Γ-point phonons, permittivity and Born charges with their ground state (12 atoms, 90 k-points, further k-points of its own for the field's response): 2.3 min on 16 vCPUs (AMD EPYC).", "pydefect, finite-size charge corrections, 12 runs: 2 to 3 s each on 4 vCPUs, summing to 25 s.", "Its runs, timed or not, include those on the perfect crystal, and any on an element, but not those behind its hull of competing phases."]}}